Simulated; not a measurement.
{"formula": "K2PmErTe4", "space_group": "P2/m", "property": "Bader charges", "method": {"name": "r²SCAN+rVV10, with Bader's analysis of the density", "program": "our DFT code", "known_error": "In our tests on ten compounds of lanthanides with 4f in the core, our DFT code's charge on the lanthanide was 0.03 to 0.08 e higher than VASP's, and no other element's differed by more."}, "notes": ["A Bader charge is not an oxidation state: in a salt it's usually smaller, and in an alloy it also counts how the atoms share the space.", "Our own script averages the atoms' charges, and gives any maximum of the density on a bond between two like atoms of a non-metal or metalloid to those atoms.", "The values leave out spin–orbit coupling.", "The remaining notes are on the crystal's structure and ground state.", "Pm and Er are calculated as trivalent, with their 4f electrons held in the core, so those moments and levels are left out. Their PAW files are pslibrary's, regenerated with an added f projector that was set by agreement with VASP.", "The gap in r²SCAN+rVV10 is typically 20 to 30% too narrow, by our tests.", "With spin–orbit coupling a gap in r²SCAN+rVV10 is usually too narrow, so it needn't be nearer the real one than the gap without.", "The ground state's values with spin–orbit coupling are our DFT code's without it, plus the changes that VASP finds in r²SCAN, since our DFT code can't add it with our PAW files that hold 4f electrons in the core."], "caution": "The crystal's structure or ground state is in some doubt; see the notes after the results.", "structure": {"cell": {"a": 7.777, "b": 4.487, "c": 8.509, "beta": 107.72}, "sites": [["K", "1a", 0, 0, 0], ["K", "1e", 0.5, 0.5, 0], ["Pm", "1f", 0, 0.5, 0.5], ["Er", "1g", 0.5, 0, 0.5], ["Te", "2m", 0.2457, 0, 0.7151], ["Te", "2n", 0.2701, 0.5, 0.2888]], "relaxed_in": "r²SCAN+rVV10", "starting_structure": "a calculated one from the Alexandria database"}, "values": {"mean_charges_e": {"K": 0.79, "Pm": 1.78, "Er": 1.82, "Te": -1.29}, "mean_basin_volumes_Å3": {"K": 22.2, "Pm": 20.6, "Er": 17.3, "Te": 50.1}}, "ground_state": {"method": "r²SCAN+rVV10", "program": "our DFT code", "energy_above_hull_meV_per_atom": 3, "magnetic_order_without_4f_moments": "none"}, "notes_on_the_results": {"notes": ["The remaining notes are on the crystal's structure and ground state.", "The ground state's band edges weren't searched for again with spin–orbit coupling, so its gap with that may be too wide."]}, "run_times": {"this_property": ["Our DFT code, r²SCAN+rVV10 single point with Bader charges (8 atoms, 140 k-points): 48 s on 4 vCPUs (Intel Xeon)."]}}